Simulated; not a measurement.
{"series": "β-Hydride elimination from NMe2 in M(NMe2)5, in the gas", "what_changes": "the central atom, M", "about": "These values are gathered from the members' own records, and the series may have further members that aren't given here. A pair of members is compared in the methods that have both. The methods disagree on it if two put it in opposite orders, each by more than any stated margin, and it's otherwise too close to tell if one is within that margin. Signs are counted likewise. A percentage is null where the mean size is within the margin. Agreement between methods doesn't show that they're right.", "quantities": [{"quantity": "the reaction's enthalpy at 298 K, in kJ/mol", "methods_and_checks": ["Single points, in Gaussian bases, on PBE0-D3(BJ) structures, with shared vibrational and spin–orbit terms. CCSD(T) is in a triple-zeta basis, with MP2's correction to quadruple zeta. A member may never have been made. The check that follows covers only the members that are marked as within it. On 16 measured enthalpies of reductive elimination (of H2, CH4, SiH4 or a halogen, mostly from groups 13 and 14), ωB97M-V is off by a mean of 11 kJ/mol (3.7%), and passes the marks that were set beforehand."], "members": [{"member": "Nb(NMe2)5", "ωB97M-V": 151.2, "PBE0-D3(BJ)": 159.1, "r²SCAN-D4": 164.0, "ωB97M(2)": 160.1, "CCSD(T)": 158.1}, {"member": "Ta(NMe2)5", "ωB97M-V": 156.7, "PBE0-D3(BJ)": 163.4, "r²SCAN-D4": 161.7, "ωB97M(2)": 161.5}, {"member": "Mo(NMe2)5", "ωB97M-V": 114.6, "PBE0-D3(BJ)": 130.3, "r²SCAN-D4": 136.0, "ωB97M(2)": 132.7}, {"member": "W(NMe2)5", "ωB97M-V": 125.4, "PBE0-D3(BJ)": 135.2, "r²SCAN-D4": 134.6, "ωB97M(2)": 136.1}], "agreement": {"margin": 4.0, "all methods": {"on_each_member's_sign": {"agree": 4, "disagree": 0}, "on_each_pair's_order": {"agree": 4, "disagree": 0, "too_close_to_tell": 2}}, "PBE0-D3(BJ) against ωB97M-V": {"on_each_member's_sign": {"agree": 4, "disagree": 0}, "on_each_pair's_order": {"agree": 6, "disagree": 0}, "mean_difference": 10.0, "mean_absolute_difference_as_percent_of_the_mean_size": 7.3, "mean_absolute_difference_in_changes_between_members_as_percent_of_their_mean_size": 19.0}, "r²SCAN-D4 against ωB97M-V": {"on_each_member's_sign": {"agree": 4, "disagree": 0}, "on_each_pair's_order": {"agree": 4, "disagree": 0, "too_close_to_tell": 2}, "mean_difference": 12.1, "mean_absolute_difference_as_percent_of_the_mean_size": 8.8, "mean_absolute_difference_in_changes_between_members_as_percent_of_their_mean_size": 34.7}, "ωB97M(2) against ωB97M-V": {"on_each_member's_sign": {"agree": 4, "disagree": 0}, "on_each_pair's_order": {"agree": 4, "disagree": 0, "too_close_to_tell": 2}, "mean_difference": 10.6, "mean_absolute_difference_as_percent_of_the_mean_size": 7.8, "mean_absolute_difference_in_changes_between_members_as_percent_of_their_mean_size": 27.4}}}, {"quantity": "the saddle point's enthalpy over the separate reactants at 298 K, in kJ/mol", "methods_and_checks": ["Single points, in Gaussian bases, on PBE0-D3(BJ) structures, with shared vibrational and spin–orbit terms. CCSD(T) is in a triple-zeta basis, with MP2's correction to quadruple zeta. A member may never have been made. The check that follows covers only the members that are marked as within it. A check on 9 measured activation energies (of β-hydride elimination from alkyls of B, Al and Ga, and of the decay of SiH4, Si2H6 and GeH4) missed its marks, as only 5 gave a saddle in PBE0. With ωB97M-V added for such saddles, 9 of the same cases give one, and ωB97M-V is off by a mean of 10 kJ/mol (6.3%), and most on Si2H6, whose saddle lies under its products. Its changes between like molecules are 83% off, and too few are clear for a verdict."], "members": [{"member": "Nb(NMe2)5", "note": "In enthalpy the saddle lies below the separate products, so parting those takes more than this barrier.", "ωB97M-V": 146.5, "PBE0-D3(BJ)": 156.5, "r²SCAN-D4": 152.9, "ωB97M(2)": 149.3, "CCSD(T)": 146.4}, {"member": "Ta(NMe2)5", "note": "In enthalpy the saddle lies below the separate products, so parting those takes more than this barrier.", "ωB97M-V": 152.1, "PBE0-D3(BJ)": 160.6, "r²SCAN-D4": 156.6, "ωB97M(2)": 152.0}, {"member": "Mo(NMe2)5", "ωB97M-V": 117.7, "PBE0-D3(BJ)": 135.6, "r²SCAN-D4": 124.1, "ωB97M(2)": 126.6}, {"member": "W(NMe2)5", "note": "In enthalpy the saddle lies below the separate products, so parting those takes more than this barrier.", "ωB97M-V": 123.9, "PBE0-D3(BJ)": 135.8, "r²SCAN-D4": 123.0, "ωB97M(2)": 127.2}], "agreement": {"margin": 4.0, "all methods": {"on_each_member's_sign": {"agree": 4, "disagree": 0}, "on_each_pair's_order": {"agree": 4, "disagree": 0, "too_close_to_tell": 2}}, "PBE0-D3(BJ) against ωB97M-V": {"on_each_member's_sign": {"agree": 4, "disagree": 0}, "on_each_pair's_order": {"agree": 5, "disagree": 0, "too_close_to_tell": 1}, "mean_difference": 12.1, "mean_absolute_difference_as_percent_of_the_mean_size": 8.9, "mean_absolute_difference_in_changes_between_members_as_percent_of_their_mean_size": 23.9}, "r²SCAN-D4 against ωB97M-V": {"on_each_member's_sign": {"agree": 4, "disagree": 0}, "on_each_pair's_order": {"agree": 4, "disagree": 0, "too_close_to_tell": 2}, "mean_difference": 4.1, "mean_absolute_difference_as_percent_of_the_mean_size": 3.4, "mean_absolute_difference_in_changes_between_members_as_percent_of_their_mean_size": 18.9}, "ωB97M(2) against ωB97M-V": {"on_each_member's_sign": {"agree": 4, "disagree": 0}, "on_each_pair's_order": {"agree": 4, "disagree": 0, "too_close_to_tell": 2}, "mean_difference": 3.73, "mean_absolute_difference_as_percent_of_the_mean_size": 2.8, "mean_absolute_difference_in_changes_between_members_as_percent_of_their_mean_size": 21.9}}}]}